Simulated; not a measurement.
{"formula": "Sc3Pd4Zn4", "space_group": "Immm", "property": "electric field gradients and quadrupole couplings", "method": {"name": "r²SCAN", "program": "our DFT code", "known_error": "In our tests on 74 crystals, 83 quadrupole couplings of various elements lay typically 10% from the measured ones, and within 25% four times in five, though small ones can be far off."}, "notes": ["The gradients are for atoms at rest. Vzz is the tensor's principal value of largest size. A coupling is the size of eQVzz/h, for the isotope's tabulated quadrupole moment Q (Stone, IAEA, INDC(NDS)-0833, 2021). A site's number counts its element's sites in the structure's order."], "caution": "Some of these results are doubtful; see the notes after them.", "structure": {"cell": {"a": 3.687, "b": 7.456, "c": 13.749}, "sites": [["Sc", "2a", 0, 0, 0], ["Sc", "4j", 0.5, 0, 0.3783], ["Pd", "4h", 0, 0.1905, 0.5], ["Pd", "4i", 0, 0, 0.2221], ["Zn", "8l", 0, 0.2935, 0.3271]], "relaxed_in": "r²SCAN", "starting_structure": "a calculated one from the Alexandria database"}, "values": {"sites": {"Sc1": {"Vzz_1e21_V_per_m2": -1.68, "asymmetry": 0.32, "Vzz_axis": "along b", "isotope": "45Sc", "quadrupole_coupling_size_MHz": 8.95, "highest_NQR_line_MHz": 1.9}, "Sc2": {"Vzz_1e21_V_per_m2": 2.94, "asymmetry": 0.88, "Vzz_axis": "along b", "isotope": "45Sc", "quadrupole_coupling_size_MHz": 15.6, "highest_NQR_line_MHz": 3.07}, "Pd1": {"Vzz_1e21_V_per_m2": 9.8, "asymmetry": 0.27, "isotope": "105Pd", "quadrupole_coupling_size_MHz": 156, "highest_NQR_line_MHz": 46.3}, "Pd2": {"Vzz_1e21_V_per_m2": 3.47, "asymmetry": 1.0, "isotope": "105Pd", "quadrupole_coupling_size_MHz": 55.4, "highest_NQR_line_MHz": 14.7}, "Zn": {"Vzz_1e21_V_per_m2": -2.99, "asymmetry": 0.68, "isotope": "67Zn", "quadrupole_coupling_size_MHz": 8.83, "highest_NQR_line_MHz": 2.46}}}, "ground_state": {"method": "r²SCAN", "program": "our DFT code", "energy_above_hull_meV_per_atom": 101, "magnetic_order": "none"}, "notes_on_the_results": {"notes": ["The gradient at Pd1 and Pd2 is what is left of large parts that cancel. In our repeats of gradients over 0.3 × 10²¹ V/m² that passed our other checks, our DFT code's and VASP's sizes differed by over a quarter at 3 of 36 sites of Pd and 12 of 55 of Pt.", "At Pd1, Pd2 and Zn, a coarser mesh of k-points may change the gradient by up to a quarter, or by 0.04 × 10²¹ V/m² where it is small.", "Where the asymmetry is near 1, Vzz's sign and axis say little."]}, "run_times": {"this_property": ["Our DFT code, r²SCAN single point with electric field gradients, 2 runs (11 atoms): 10 s (540 k-points) and 20 s (1,080 k-points) on 16 vCPUs (Intel Xeon)."]}}